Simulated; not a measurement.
{"formula": "Ca3PN", "space_group": "Pm-3m", "property": "Bader charges", "method": {"name": "r²SCAN, with Bader's analysis of the density", "program": "our DFT code", "known_error": "In our tests on over 100 crystals, our DFT code's and VASP's mean charges of an element differed by 0.01 e in the median, and by about 0.3 e at most, in perchlorates, where our DFT code's match a calculation with all the electrons."}, "notes": ["A Bader charge is not an oxidation state: in a salt it's usually smaller, and in an alloy it also counts how the atoms share the space.", "Our own script averages the atoms' charges, and gives any maximum of the density on a bond between two like atoms of a non-metal or metalloid to those atoms.", "The remaining notes are on the crystal's structure and ground state.", "A real form can lie above another if it is made at high pressure or temperature. DFT can also misrank two forms, as r²SCAN puts rutile above anatase, and hcp Co above bcc.", "The gap in r²SCAN is typically 20 to 30% too narrow, by our tests."], "caution": "The crystal's structure or ground state is in some doubt; see the notes after the results.", "structure": {"cell": {"a": 4.699}, "sites": [["Ca", "3c", 0, 0.5, 0.5], ["P", "1a", 0, 0, 0], ["N", "1b", 0.5, 0.5, 0.5]], "relaxed_in": "r²SCAN", "starting_structure": "a calculated one from the Materials Project"}, "values": {"mean_charges_e": {"Ca": 1.4, "P": -2.15, "N": -2.05}, "mean_basin_volumes_Å3": {"Ca": 14.0, "P": 43.5, "N": 18.3}}, "ground_state": {"method": "r²SCAN", "program": "our DFT code", "energy_above_hull_meV_per_atom": 28, "magnetic_order": "none"}, "notes_on_the_results": {"notes": ["The remaining notes are on the crystal's structure and ground state.", "The crystal lies 28 meV per atom above another structure of this formula, one built by analogy with a form of Ca₃AsN, in space group Pnma."]}, "run_times": {"this_property": ["Our DFT code, r²SCAN single point with Bader charges (5 atoms, 500 k-points): 3 s on 4 vCPUs (AMD EPYC)."]}}